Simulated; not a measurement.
{"formula": "Zr2RhGe2", "space_group": "P4/mbm", "property": "optical response and colour of a metal", "method": {"name": "r²SCAN", "program": "dft", "known_error": "In our tests on 21 metals, its reflectance near 633 nm missed the measured one by 4 percentage points in the median, but by 19 to 28 in copper, TiN and AuAl₂, and in an earlier test by 38 in VN."}, "notes": ["The spectrum is that of independent particles, without local fields or spin–orbit coupling. The free electrons' damping isn't calculated, but taken as 0.1 eV. The transitions between bands are smeared by 0.1 eV, and their lifetimes, which would smooth peaks and dips, are left out.", "A reflectance is a flat surface's at normal incidence, and the colour is that of its mirror reflection in daylight. They and ε are means over polarisations. The film is free-standing and has that mean ε, and the sunlight is AM1.5G. The sphere is far smaller than the wavelength, and a value for a range is a mean over photon energy.", "The lowest plasmon is taken as the first energy at which ε₁ rises through zero with an ε₂ under 2, or under 5 if that zero is sharp. The strongest peak of energy loss can lie far higher. Over 8 eV ε₁ often grazes zero, so the plasmon can be many eV wide, and another zero could have counted. Its energy hasn't been tested against measurement."], "structure": {"cell": {"a": 6.453, "c": 4.21}, "sites": [["Zr", "4g", 0.1684, 0.6684, 0], ["Rh", "2b", 0, 0, 0.5], ["Ge", "4h", 0.3612, 0.8612, 0.5]], "relaxed_in": "r²SCAN", "starting_structure": "a calculated one from the Alexandria database"}, "values": {"unscreened_plasma_energy_of_free_electrons_eV": 2.01, "least_unscreened_plasma_energy_over_polarisations_eV": 1.29, "polarisation_of_plasmon_and_onset": "along c", "lowest_plasmon_eV": 16.32, "interband_onset_eV": null, "reflectance_percent": {"450 nm": 49, "550 nm": 48, "633 nm": 48, "650 nm": 48}, "permittivity_at_633_nm": {"ε1": 11, "ε2": 19}, "interband_ε2": {"0.5 eV": 19, "0.75 eV": 27, "1 eV": 28, "1.25 eV": 23, "1.5 eV": 25, "2 eV": 19, "3 eV": 17, "5 eV": 12}, "colour_CIELAB": {"L*": 75, "a*": 0, "b*": 0, "C*": 1}, "sunlight_absorbed_by_an_opaque_piece_percent": 49, "daylight_through_a_10_nm_film_percent": 21, "width_of_hyperbolic_range_eV": 0.04, "absorption_of_a_small_sphere_in_water_um2_per_um3": {"400 to 700 nm": 11, "700 to 1350 nm": 4.0}, "mean_interband_ε2_from_800_to_2500_nm": 25}, "ground_state": {"method": "r²SCAN", "program": "dft", "energy_above_hull_meV_per_atom": 47, "magnetic_order": "none"}, "notes_on_the_results": {"notes": ["The free electrons' plasma energy is 2.01 eV (1.3 across c and 3.0 along c). The plasmon is given for light polarised along c, where the crystal conducts best. That polarisation's ε₁ first rises through zero at 0.41 eV, but with an ε₂ of 20 that is too damped to count as a plasmon. The lowest zero that is sharp, or has little loss, is the plasmon at 16.32 eV.", "Up to 8 eV, the mean ε₂ of the transitions between bands has a local peak of 28 at 0.9 eV. For light polarised along c, the ε₂ of the transitions between bands is already over 1 at 0.3 eV, the lowest energy that is looked at, so no onset is given. A clear window, in which it stays under 1 just above the plasmon, is looked for only where the plasmon lies under 5 eV.", "At 633 nm, depending on the polarisation, it reflects 50% across c and 43% along c, a contrast of 7 points.", "The absorption of a small sphere of it in water has no strong, clear peak between 0.5 and 5 eV, but rises to 38 μm² per μm³ by 5 eV. The sphere's plasmon needs ε₁ near −3.5 and a small ε₂.", "From 4.87 eV to 6.70 eV, ε₁ is negative for one polarisation and positive for another, and that is the widest of several such stretches. But to count as hyperbolic it has to be larger in size than ε₂ in both, and no such range is 0.05 eV wide. Within that stretch it comes nearest at 6.44 eV, where ε is −2.8 + 9.6i across c and 1.8 + 12i along c."]}, "run_times": {"this_property": ["r²SCAN single point with independent-particle optics (10 atoms, 320 k-points, 80-point k-mesh for the optics, 152 bands, k·p interpolation between the k-points): 69 s on 4 vCPUs (AMD EPYC)."]}}